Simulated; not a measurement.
{"step": "SiH2I2* → SiHI2* + H*", "covered_by": "Br*, 8 in the cell, or 6.5 a nm²", "face": "tetragonal MoSi₂(112)", "about": "Part of a network of reactions for the thermal atomic layer deposition of MoSi2 on itself. The slab was cut from the crystal at rev-vdW-DF2's lattice (a = 3.215, c = 7.867 Å), and is 8.3 Å thick, with its lowest 57% of atoms held and Si outermost. In rev-vdW-DF2 it had the lowest surface energy of 19 endings of 9 low-index faces that aren't polar, each in its smallest cell, at chemical potentials midway between those of the film's equilibria with its two neighbouring solids. In rev-vdW-DF2's tests of this slab with Cl, CO and an adatom, a finer k-mesh than the energies' moved an energy of adsorption by up to 0.02 eV (1.8%), a wider cell (where the site was the same) by 0.03 eV (2.3%), and more held layers by 0.09 eV (7.4%), where the percentages are of those energies' mean size. Its outer atoms shift off their symmetric places, in patterns that lie within 0.02 eV a cell of one another. The film is taken to be this form of the crystal, though it may grow in another, or be amorphous.", "method": "Plane-wave PAW DFT in our DFT code. rev-vdW-DF2 made the structures and vibrations, from starts that learned potentials proposed, and r²SCAN+rVV10, optB88-vdW and RPBE are single points on those structures. optB88-vdW is close kin to rev-vdW-DF2, so their agreement shows little. RPBE has no dispersion, so it binds large fragments too weakly, to the slab and to each other. A star marks what is adsorbed. Energies are electronic, with no zero-point energy unless they say so. PET-MAD ran with D3 dispersion. The slab is Mo24Si60, with its lowest 48 atoms held, in a cell of 1.24 nm² by 27.5 Å, with a dipole correction. Its k-mesh is 2×2 shifted for structures and 3×3 for energies, which are extrapolated from a Gaussian smearing of 0.2 eV. Each energy had a search for lower electronic states. rev-vdW-DF2's also tested for a magnet, and the other methods have spin only where it found one. In a bond or a structure the slab's atoms are marked (s) and the layer's (l), and z is from the slab's highest atom under the layer alone. Atoms count as bonded within 1.22 times the sum of their covalent radii plus 0.1 Å, and hollows of different stacking aren't told apart. Wavenumbers are with the slab held still, so by the reduced mass the stretch of a bond to one of its atoms is too low, by up to about half where that atom is much the lighter. The layer is held still too, so the stretch of a heavy atom's bond to one of its light atoms can be several times too low. The layer's copies are spectators, and whatever the equation names is added to them. Every structure has that same count, which stay whole on the slab but are arranged anew, and its energy is taken against the layer alone, as its own search arranged it, which needn't be the lowest way. What is added can squeeze the spectators into the rest of a small cell, which can cost more than on a wide face at this coverage. Only a metal atom that is added, bare or in a complex, may bond to spectators, and not if one of its ligands is their like. Any other bond to one counts as another species, and so as another step. Whether such a layer would form, or last at a process's temperature, isn't tested here. Each reactant and product is at its lowest found, in a cell of its own with the whole layer. But SiH2I2* was sought by landing the free molecule, so a lower form may lie behind a barrier. A path may pass through such a form, and the values still count from the given one.", "the_layer_alone_in_rev-vdW-DF2": {"copies_by_their_bonds": {"Br to 1 Si": 6, "Br to 1 Mo and 1 Si": 2}, "it_rebuilds_the_face": "It moves atoms of the slab by up to about 0.9 Å."}, "search": "The learned potential PET-MAD began 18 scans and 40 guesses with the bonds half made, tried tops in 112 further arrangements of the spectators, and refined the lowest. A further search put DFT's top on the clean face among the spectators. DFT tried only the lowest few paths, and a lower one may exist. Moves between sites, of the spectators too, are taken to be faster than the step.", "known_errors": ["Against 15 barriers of small molecules on Ru, Rh, Ir and NiAl, derived from measurements (three are those of functionals that match molecular beams, one of them RPBE), the mean absolute error was 0.41 eV (46% of the mean size) in rev-vdW-DF2, 0.50 (55%) in r²SCAN+rVV10, 0.35 (39%) in optB88-vdW and 0.16 (18%) in RPBE. On average rev-vdW-DF2 put the 7 from the gas 0.56 eV (77%) too low, the 5 splittings on the surface 0.29 eV (31%) too low and the 3 recombinations 0.28 eV (22%) too high. In rev-vdW-DF2, 29 differences between them of over 0.2 eV (0.87 on average) were 58% off, and 86% had the right sign. So rev-vdW-DF2 missed our pass mark (0.2 eV and 25%, with differences under 50% off and 85% right in sign). RPBE met it. Trends between faces are barely tested. No measured case had a halogen, a precursor or a large ligand, or was on Mo or a silicide.", "That check is of clean faces. Among spectators only two values were checked, water's binding among O on Ru and CO's barrier to burning among O on Rh (with 0.44 of a layer, against the measured 0.5), and the mean absolute error was 0.18 eV (20% of the mean size) in rev-vdW-DF2, 0.33 (37%) in r²SCAN+rVV10, 0.18 (21%) in optB88-vdW and 0.27 (30%) in RPBE. These are too few for a pass.", "A lower arrangement may exist. A fragment that is no step's reactant has seldom had such a start.", "Of 161 random states and tops on covered faces, a search twice as long from another seed found one lower by over 0.1 eV for 29 (18%), by 1.12 eV at most, and only a higher one for 25. It found one for 1 of the 2 that had none.", "In 14 random cases with no spin in the narrower cells, VASP's r²SCAN+rVV10 gave the saddles' heights over their two ends within 0.008 eV of this program's on average (1.0% of their mean size), and 0.04 eV at worst."], "outcome": "The top is a saddle that was converged on DFT's forces, with a negative curvature along its mode. DFT relaxations from its two sides gave the structures before and after it. Those could stop at 0.05 eV/Å, so either may be a shelf and no true minimum.", "top_above_the_reactants_eV": {"covered": {"rev-vdW-DF2": 1.56, "r²SCAN+rVV10": 1.52, "optB88-vdW": 1.61, "RPBE": 2.53, "range": "1.01 eV, 56% of their mean size (0.09 eV without RPBE)"}, "clean": {"rev-vdW-DF2": 0.23, "r²SCAN+rVV10": 0.29, "optB88-vdW": 0.26, "RPBE": 0.32}}, "top_above_the_free_molecule_eV": {"covered": {"rev-vdW-DF2": 1.1, "r²SCAN+rVV10": 1.01, "optB88-vdW": 1.0, "RPBE": 2.8, "range": "1.80 eV, 122% of their mean size (0.10 eV without RPBE)", "signs": "agree"}, "clean": {"rev-vdW-DF2": -0.41, "r²SCAN+rVV10": -0.35, "optB88-vdW": -0.45, "RPBE": 0.49}}, "top_above_the_products_eV": {"covered": {"rev-vdW-DF2": 1.49, "r²SCAN+rVV10": 1.48, "optB88-vdW": 1.45, "RPBE": 1.45, "range": "0.04 eV, 3% of their mean size (0.04 eV without RPBE)"}, "clean": {"rev-vdW-DF2": 1.45, "r²SCAN+rVV10": 1.66, "optB88-vdW": 1.49, "RPBE": 1.51}}, "reaction_energy_eV": {"covered": {"rev-vdW-DF2": 0.08, "r²SCAN+rVV10": 0.04, "optB88-vdW": 0.17, "RPBE": 1.07, "range": "1.03 eV, 303% of their mean size (0.13 eV without RPBE)", "signs": "agree"}, "clean": {"rev-vdW-DF2": -1.22, "r²SCAN+rVV10": -1.36, "optB88-vdW": -1.23, "RPBE": -1.18}}, "rise_of_the_top_from_the_clean_face_eV": {"rev-vdW-DF2": 1.5, "r²SCAN+rVV10": 1.37, "optB88-vdW": 1.45, "RPBE": 2.31, "range": "0.94 eV, 57% of their mean size (0.13 eV without RPBE)", "signs": "agree"}, "rates": {"about": "By transition-state theory, at kT/h over the highest in free energy of the top and the two sides, with no tunnelling, diffusion or count of equivalent paths. Where two fragments meet, a constant is per site, and is to be multiplied by both coverages. The adsorbate's atoms vibrate harmonically on a rigid slab, with imaginary modes and those under 50 cm⁻¹ raised to that, which understates the entropy of what is loosely bound. They leave out the layer's own vibrations and the entropy of its arrangements.", "°C": [200, 300, 400], "forward": {"rev-vdW-DF2_zero_point_change_to_the_top_eV": -0.1, "rev-vdW-DF2_prefactor_over_the_top_at_300_°C_per_s": "4.7e+12", "log10_rate_constant_per_s": {"rev-vdW-DF2": [-3.0, -0.2, 1.7], "r²SCAN+rVV10": [-2.5, 0.2, 2.1], "optB88-vdW": [-3.6, -0.7, 1.3], "RPBE": [-13.3, -8.7, -5.5], "range": [10.8, 8.9, 7.6], "range_without_RPBE": [1.1, 0.9, 0.8]}}, "backward": {"rev-vdW-DF2_zero_point_change_to_the_top_eV": -0.04, "rev-vdW-DF2_prefactor_over_the_top_at_300_°C_per_s": "1.1e+13", "log10_rate_constant_per_s": {"rev-vdW-DF2": [-2.4, 0.3, 2.3], "r²SCAN+rVV10": [-2.3, 0.4, 2.3], "optB88-vdW": [-2.0, 0.7, 2.6], "RPBE": [-2.0, 0.6, 2.5], "range": [0.4, 0.4, 0.3], "range_without_RPBE": [0.4, 0.4, 0.3]}}, "from_the_gas": {"about": "Of an ideal gas that is trapped at every collision, and then either leaves or takes this step, on 15 sites a nm². It assumes a free way to where the path begins, which may be a ready hole in the layer, so the real chance may be orders of magnitude lower.", "collisions_per_site_and_s_at_10_Pa": [4800.0, 4400.0, 4000.0], "log10_chance_per_collision_if_the_way_in_is_free": {"rev-vdW-DF2": [-15.6, -13.5, -12.0], "r²SCAN+rVV10": [-14.8, -12.8, -11.4], "optB88-vdW": [-14.6, -12.7, -11.3], "RPBE": [-33.8, -28.5, -24.8], "range": [19.2, 15.8, 13.5], "range_without_RPBE": [1.0, 0.8, 0.7]}}}, "in_rev-vdW-DF2": {"apart": {"SiH2I2*": "it lies clear of the slab", "H*": "H to 1 Mo", "SiHI2*": "Si to 1 Si"}, "along_the_path": {"before": {"eV_against_the_top_on_the_structures_mesh": -0.79, "parting_Si2–H3_Å": 1.52, "bonded": "no bond to the slab"}, "top": {"eV_against_the_top_on_the_structures_mesh": 0.0, "parting_Si2–H3_Å": 2.03, "bonded": "Si to 1 Si; H to 1 Si"}, "after": {"eV_against_the_top_on_the_structures_mesh": -0.93, "parting_Si2–H3_Å": 3.37, "bonded": "Si to 1 Si; H to 1 Mo and 2 Si"}}, "at_the_top": {"bonds_to_the_slab_Å": {"Si2–Si(s)": [2.48], "H3–Si(s)": [1.59]}, "own_bonds_Å": {"I1–Si2": 2.46, "Si2–H4": 1.5, "Si2–I5": 2.45}, "bader_charge_e": -0.31, "bader_charges_e": {"I1": -0.43, "Si2": 1.66, "H3": -0.54, "H4": -0.56, "I5": -0.43}, "work_function_eV": {"the_layer_alone": 5.46, "with_it": 5.2}, "wavenumbers_cm-1": "535i 24 39 49 50 55 97 196 318 363 539 592 640 1620 2067", "to_the_nearest_spectators_Å": ["H4–Br(l) 3.48", "I5–Br(l) 3.63", "I1–Br(l) 3.70"], "structure_Å": "I1 0.00 0.00 3.85; Si2 0.52 1.90 2.37; H3 -1.12 1.73 1.20; H4 2.01 2.04 2.31; I5 -0.46 3.91 3.39; Si(s) -0.11 1.81 -0.03; Br(l) 5.48 1.82 2.24; Br(l) 2.79 4.97 2.19; Br(l) -2.51 -0.70 1.23"}}, "notes": ["The two faces' tops are bound in unlike ways, so their difference includes a change of path.", "In RPBE the reactant lies above the free molecule at this structure, so barriers and rates from that state mean little there."], "doubts": ["Some of these results are doubtful; see the notes after them."], "notes_on_the_results": {"doubts": ["SiH2I2*, with the layer, moves an atom of the slab by about 0.91 Å, so it doesn't simply lie on the face as that was cut.", "H*, with the layer, moves an atom of the slab by about 0.88 Å, so it doesn't simply lie on the face as that was cut.", "SiHI2*, with the layer, moves an atom of the slab by about 1.08 Å, so it doesn't simply lie on the face as that was cut.", "In rev-vdW-DF2 1 of 5 starts of SiHI2* on the clean face didn't stay as they were. The lowest of those became SiHI* + I*, 0.23 eV below the given state, which may be short-lived.", "The top, with the layer, moves an atom of the slab by about 0.93 Å, so it doesn't simply lie on the face as that was cut."]}, "run_times": ["a search for a fragment's layers with the learned potential PET-MAD (102 atoms): 2,178 s on 16 vCPUs (AMD EPYC).", "anneals by molecular dynamics, and relaxations with a learned potential, and not DFT (92 atoms): 84 s on one shared H100.", "relaxations with a learned potential, and not DFT (92 atoms): 2 s on one shared H100.", "rev-vdW-DF2 relaxation of a slab in our DFT code, 5 runs (92 atoms): 51 to 86 s each on 16 vCPUs (AMD EPYC).", "rev-vdW-DF2 single point on a slab in our DFT code, with a search for lower electronic states, 4 runs (92 to 97 atoms): 41 to 419 s each on 16 vCPUs (AMD EPYC, Intel Xeon).", "a search for a fragment's poses with the learned potential PET-MAD (89 atoms): 543 s on 16 vCPUs (AMD EPYC).", "a search for a step's saddles with the learned potential PET-MAD, 3 runs (89 to 97 atoms): 813 to 2,985 s each on 16 vCPUs (AMD EPYC).", "a search for a fragment's poses among spectators with the learned potential PET-MAD (97 atoms): 468 s on 16 vCPUs (Intel Xeon).", "rev-vdW-DF2 search for a saddle and its ends in our DFT code, with the learned potential PET-MAD choosing the steps, 3 runs (97 atoms): 371 to 1,117 s each on 16 vCPUs (AMD EPYC, Intel Xeon).", "r²SCAN+rVV10 single point on a slab in our DFT code, with a search for lower electronic states, 2 runs (92 to 97 atoms): 133 to 134 s each on 16 vCPUs (AMD EPYC).", "optB88-vdW single point on a slab in our DFT code, with a search for lower electronic states, 2 runs (92 to 97 atoms): 49 to 93 s each on 16 vCPUs (AMD EPYC, Intel Xeon).", "RPBE single point on a slab in our DFT code, with a search for lower electronic states, 2 runs (92 to 97 atoms): 32 to 52 s each on 16 vCPUs (AMD EPYC, Intel Xeon).", "rev-vdW-DF2 force constants of an adsorbate by finite differences in our DFT code (97 atoms): 383 s on 16 vCPUs (AMD EPYC)."]}